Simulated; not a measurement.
{"formula": "PbCl2", "space_group": "Pnma", "property": "dielectric response", "method": {"name": "r²SCAN perturbation theory for the field, and r²SCAN+rVV10 finite displacements for the vibrations, at 0 K", "program": "our DFT code", "known_error": "In our tests of r²SCAN on salts of Pb or Bi, without spin–orbit coupling, the static permittivity was typically 17% from the measured one and up to 68% (12 crystals), and no electronic permittivity under 10 was compared with a measurement."}, "notes": ["The indices and the reflectance, at normal incidence, hold well below the gap and above the vibrations, and the polarisability is by Clausius and Mossotti's relation. A single permittivity is a mean over directions, and the single index and the reflectance follow from the mean electronic permittivity. The principal indices are listed lowest first, and the birefringence is their spread.", "Tensors have x along a and y in the plane of a and b, and a Born tensor is that of the atom at its site's listed position, with a row for each direction of the field. An element's sites are numbered in the structure's order.", "The listed frequencies are harmonic, at Γ and transverse, with each degenerate set given once. Stability away from Γ wasn't calculated.", "The remaining notes are on the crystal's structure and ground state.", "Without spin–orbit coupling, the gap in r²SCAN+rVV10 of a halide of Tl or Pb is typically about 10% too narrow.", "With spin–orbit coupling a gap in r²SCAN+rVV10 is usually too narrow, so it needn't be nearer the real one than the gap without."], "values": {"static_permittivity": 31.8, "electronic_permittivity": 4.72, "ionic_permittivity": 27.0, "refractive_index": 2.17, "principal_refractive_indices": [2.143, 2.17, 2.203], "birefringence": 0.059, "reflectance_below_the_gap": 0.137, "electronic_polarisability_Å3_per_formula_unit": 10.2, "static_permittivity_tensor": [[38.3, 0, 0], [0, 37.0, 0], [0, 0, 20.0]], "electronic_permittivity_tensor": [[4.71, 0, 0], [0, 4.85, 0], [0, 0, 4.59]], "born_charges_e": [{"site": "Pb", "mean": 3.57, "tensor": [[3.55, 0, -0.02], [0, 3.75, 0], [-0.07, 0, 3.42]]}, {"site": "Cl1", "mean": -1.76, "tensor": [[-1.86, 0, -0.26], [0, -1.84, 0], [-0.1, 0, -1.57]]}, {"site": "Cl2", "mean": -1.82, "tensor": [[-1.69, 0, -0.35], [0, -1.91, 0], [-0.14, 0, -1.85]]}], "infrared_active_frequencies_cm-1": [30, 52, 71, 81, 88, 114, 130, 153, 176, 177, 201, 226], "permittivity_that_each_adds": [1.55, 7.37, 10.6, 0.49, 3.6, 2.96, 0.22, 0.0, 0.06, 0.1, 0.06, 0.0], "other_optical_frequencies_cm-1": [26, 32, 36, 43, 65, 76, 91, 111, 114, 125, 134, 138, 152, 152, 162, 165, 182, 183, 186, 189, 196], "highest_polar_longitudinal_frequency_cm-1": 226}, "measured": ["Measured: electronic permittivity 4.5 (square of refractive index).", "Measured: refractive index 2.2 (cotunnite, at 589 nm).", "Measured: refractive index 2.199 (298 K).", "Measured: refractive index 2.217 (293 K).", "Measured: static permittivity 33.5 (C23, at 5 MHz)."], "structure": {"cell": {"a": 7.564, "b": 4.52, "c": 9.05}, "sites": [["Pb", "4c", 0.2382, 0.25, 0.0966], ["Cl", "4c", 0.0207, 0.25, 0.8382], ["Cl", "4c", 0.1422, 0.25, 0.4247]], "relaxed_in": "r²SCAN+rVV10", "starting_structure": "a measured one from the Crystallography Open Database"}, "ground_state": {"method": "r²SCAN+rVV10", "program": "our DFT code", "energy_above_hull_meV_per_atom": 0, "magnetic_order": "none"}, "repeats": [{"of": "the dielectric response", "report": ["VASP calculated the response to a field from finite fields, and the vibrations at Γ from displacements in r²SCAN+rVV10, for the crystal as our DFT code relaxed it.", "Electronic permittivity ε∞, with the ions held: 4.73 along a, 4.87 along b and 4.62 along c, with a mean of 4.74. Well below the gap and above the vibrations, the mean gives a refractive index of 2.177, and the birefringence is 0.058.", "Born charges in e, as means over directions: Pb +3.56, Cl1 −1.75 (principal values −1.94, −1.83 and −1.48), Cl2 −1.81 (principal values −2.02, −1.91 and −1.50).", "Static permittivity, with the ions free and the cell held: 37.0 along a, 35.8 along b and 19.7 along c, with a mean of 30.8. Of the 26.1 that the ions add to the mean, 10.2 comes from the vibration at 72 cm⁻¹ (kinetic energy 76% Cl and 24% Pb), 6.99 from that at 52 cm⁻¹ (53% Pb and 47% Cl) and 3.55 from that at 89 cm⁻¹ (54% Pb and 46% Cl). The lowest vibration that adds 0.1 or more is at 30 cm⁻¹ (77% Pb and 23% Cl), and adds 1.51. The polar vibrations' mean frequency, weighted by what each adds and taken over inverse squares, is 61 cm⁻¹.", "Optical vibrations at Γ, without the longitudinal shift, run from 26 to 227 cm⁻¹, and number 33. The lowest one's kinetic energy is 93% Pb, and the highest one's 95% Cl. With the field that a long polar wave brings, the highest frequency in any direction is 227 cm⁻¹.", "VASP's response to a field is on a fixed k-mesh, and unlike our DFT code's has no test of its own error. We set its finite fields up to 2.5 times as strong as those from which VASP warns of tunnelling."]}], "notes_on_the_results": {"notes": ["Of the 27.0 that the ions add to the mean permittivity, 10.6 comes from the vibration at 71 cm⁻¹ (kinetic energy 76% Cl and 24% Pb), 7.37 from that at 52 cm⁻¹ (53% Pb and 47% Cl) and 3.60 from that at 88 cm⁻¹ (54% Pb and 46% Cl). The lowest vibration that adds 0.1 or more is at 30 cm⁻¹ (77% Pb and 23% Cl), and adds 1.55. The polar vibrations' mean frequency, weighted by what each adds and taken over inverse squares, is 60 cm⁻¹.", "The lowest optical vibration's kinetic energy is 93% Pb, and the highest one's 95% Cl.", "The structure's symmetry forbids piezoelectricity."]}, "run_times": {"this_property": ["Our DFT code, r²SCAN+rVV10 finite-difference Γ-point phonons with their ground state (12 atoms, 45 k-points): 37 s on 16 vCPUs (Intel Xeon).", "Our DFT code, r²SCAN DFPT permittivity and Born charges with their ground state (12 atoms, 45 k-points, further k-points of its own for the field's response): 12 s on 16 vCPUs (AMD EPYC).", "Together these used 13 vCPU-minutes."]}}